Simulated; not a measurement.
{"fragment": "Mo(C6H6)2", "formula": "MoC12H12", "covered_by": "I*, 8 in the cell, or 4.8 a nm²", "abbreviations": {"C6H6": "benzene, C6H6"}, "face": "tetragonal MoSi₂(112)", "about": "Part of a network of reactions for the thermal atomic layer deposition of MoSi2 on itself. The slab was cut from the crystal at rev-vdW-DF2's lattice (a = 3.215, c = 7.867 Å), and is 8.3 Å thick, with its lowest 57% of atoms held and Si outermost. In rev-vdW-DF2 it had the lowest surface energy of 19 endings of 9 low-index faces that aren't polar, each in its smallest cell, at chemical potentials midway between those of the film's equilibria with its two neighbouring solids. In rev-vdW-DF2's tests of this slab with Cl, CO and an adatom, a finer k-mesh than the energies' moved an energy of adsorption by up to 0.02 eV (1.8%), a wider cell (where the site was the same) by 0.03 eV (2.3%), and more held layers by 0.09 eV (7.4%), where the percentages are of those energies' mean size. Its outer atoms shift off their symmetric places, in patterns that lie within 0.02 eV a cell of one another. The film is taken to be this form of the crystal, though it may grow in another, or be amorphous.", "method": "Plane-wave PAW DFT in our DFT code. rev-vdW-DF2 made the structures and vibrations, from starts that learned potentials proposed, and r²SCAN+rVV10, optB88-vdW and RPBE are single points on those structures. optB88-vdW is close kin to rev-vdW-DF2, so their agreement shows little. RPBE has no dispersion, so it binds large fragments too weakly, to the slab and to each other. A star marks what is adsorbed. Energies are electronic, with no zero-point energy unless they say so. PET-MAD ran with D3 dispersion. The slab is Mo32Si80, with its lowest 64 atoms held, in a cell of 1.65 nm² by 30 Å, with a dipole correction. Its k-mesh is 2×2 shifted for structures and 2×2 shifted for energies, which are extrapolated from a Gaussian smearing of 0.2 eV. Each energy had a search for lower electronic states. rev-vdW-DF2's also tested for a magnet, and the other methods have spin only where it found one. In a bond or a structure the slab's atoms are marked (s) and the layer's (l), and z is from the slab's highest atom under the layer alone. Atoms count as bonded within 1.22 times the sum of their covalent radii plus 0.1 Å, and hollows of different stacking aren't told apart. Wavenumbers are with the slab held still, so by the reduced mass the stretch of a bond to one of its atoms is too low, by up to about half where that atom is much the lighter. The layer is held still too, so the stretch of a heavy atom's bond to one of its light atoms can be several times too low. The layer's copies are spectators, and whatever the equation names is added to them. Every structure has that same count, which stay whole on the slab but are arranged anew, and its energy is taken against the layer alone, as its own search arranged it, which needn't be the lowest way. What is added can squeeze the spectators into the rest of a small cell, which can cost more than on a wide face at this coverage. Only a metal atom that is added, bare or in a complex, may bond to spectators, and not if one of its ligands is their like. Any other bond to one counts as another species, and so as another step. Whether such a layer would form, or last at a process's temperature, isn't tested here.", "the_layer_alone_in_rev-vdW-DF2": {"copies_by_their_bonds": {"I to 1 Si": 8}}, "known_errors": ["Against 9 binding energies of H, O and small molecules on Ru, Rh and Ir, derived from measurements, the mean absolute error was 0.33 eV (29% of the mean size) in rev-vdW-DF2, 0.49 (43%) in r²SCAN+rVV10, 0.33 (29%) in optB88-vdW and 0.29 (25%) in RPBE. In rev-vdW-DF2, all of them were too strong. RPBE's error is mostly that of NH₃ and two alkanes, which it binds too weakly or not at all. In rev-vdW-DF2, 7 differences between them of over 0.2 eV (0.61 on average) were 25% off, and 100% had the right sign. So rev-vdW-DF2 missed our pass mark (0.2 eV and 25%, with differences under 50% off and 85% right in sign). Trends between faces are barely tested. No measured case had a halogen, a precursor or a large ligand, or was on Mo or a compound.", "In all 26 whole reactions that were checked against tabulated enthalpies (of metal halides, carbonyls and RuO₄), all four methods put the way from the gaseous precursor to the film too far uphill, by a mean 1.6 to 1.9 eV a molecule (47% to 57% of the mean size). Their spread doesn't show this error, and how it's shared among the steps is unknown.", "That check is of clean faces. Among spectators only two values were checked, water's binding among O on Ru and CO's barrier to burning among O on Rh (with 0.44 of a layer, against the measured 0.5), and the mean absolute error was 0.18 eV (20% of the mean size) in rev-vdW-DF2, 0.33 (37%) in r²SCAN+rVV10, 0.18 (21%) in optB88-vdW and 0.27 (30%) in RPBE. These are too few for a pass.", "A lower arrangement may exist. A fragment that is no step's reactant has seldom had such a start.", "Of 161 random states and tops on covered faces, a search twice as long from another seed found one lower by over 0.1 eV for 29 (18%), by 1.12 eV at most, and only a higher one for 25. It found one for 1 of the 2 that had none.", "In 14 random cases with no spin in the narrower cells, VASP's r²SCAN+rVV10 gave the saddles' heights over their two ends within 0.008 eV of this program's on average (1.0% of their mean size), and 0.04 eV at worst."], "search": "The learned potential PET-MAD relaxed 56 starts, and then 32 changes to the lowest. The starts brought the free molecule down onto the layer or into a hole in it, or took its poses from the clean face, so a lower form may lie behind a barrier. One more had DFT's state on the clean face, held while the spectators settled. Another learned potential relaxed the lowest again. DFT relaxed 5 of the proposed structures.", "reaction": "Mo(C6H6)2(g) → Mo(C6H6)2*", "its_energy_eV": {"covered": {"rev-vdW-DF2": -1.24, "r²SCAN+rVV10": -1.51, "optB88-vdW": -1.43, "RPBE": -0.46, "range": "1.05 eV, 91% of their mean size (0.27 eV without RPBE)", "signs": "agree"}, "clean": {"rev-vdW-DF2": -1.04, "r²SCAN+rVV10": -1.11, "optB88-vdW": -1.15, "RPBE": 0.18}}, "rise_from_the_clean_face_eV": {"rev-vdW-DF2": -0.2, "r²SCAN+rVV10": -0.4, "optB88-vdW": -0.28, "RPBE": -0.64, "range": "0.44 eV, 116% of their mean size (0.20 eV without RPBE)", "signs": "agree"}, "in_rev-vdW-DF2": {"bonded": "it lies clear of the slab", "bonded_on_the_clean_face": "no bond to the slab", "bonds_to_the_slab_Å": "none, and the nearest contact is 4.49 Å", "own_bonds_Å": {"Mo1–C2": 2.29, "Mo1–C4": 2.28, "C2–C4": 1.42, "Mo1–C6": 2.27, "C4–C6": 1.42, "Mo1–C8": 2.28, "C6–C8": 1.42, "Mo1–C10": 2.29, "C8–C10": 1.42, "Mo1–C12": 2.3, "C2–C12": 1.42, "C10–C12": 1.42, "Mo1–C14": 2.3, "Mo1–C16": 2.29, "C14–C16": 1.42, "Mo1–C18": 2.28, "C16–C18": 1.42, "Mo1–C20": 2.27, "C18–C20": 1.42, "Mo1–C22": 2.28, "C20–C22": 1.42, "Mo1–C24": 2.3, "C14–C24": 1.42, "C22–C24": 1.42}, "bader_charge_e": 0.53, "bader_charges_e": {"Mo1": 1.14, "C2": -0.11, "C4": -0.12, "C6": -0.12, "C8": -0.12, "C10": -0.11, "C12": -0.1, "C14": -0.1, "C16": -0.11, "C18": -0.12, "C20": -0.12, "C22": -0.12, "C24": -0.11}, "work_function_eV": {"the_layer_alone": 5.38, "with_it": 3.72}, "moment_of_the_cell_μB": 0.64, "wavenumbers_cm-1": "28 37 44 53 67 73 76 118 121 280 333 339 351 377 378 407 408 454 454 588 589 608 610 618 634 770 771 832 834 848 848 869 873 894 900 926 930 960 962 992 992 993 993 995 1001 1113 1115 1123 1125 1128 1130 1307 1307 1360 1383 1413 1413 1415 1415 1449 1450 1490 1491 3085 3086 3089 3090 3093 3093 3098 3099 3099 3100 3103 3103", "to_the_nearest_spectators_Å": ["H25–I(l) 3.14", "H17–I(l) 3.16", "H3–I(l) 3.75"], "structure_Å": "Mo1 0.00 0.00 6.31; C2 2.15 0.43 5.63; H3 2.82 -0.23 5.07; C4 2.12 0.38 7.05; H5 2.76 -0.32 7.59; C6 1.23 1.23 7.77; H7 1.18 1.18 8.86; C8 0.37 2.12 7.07; H9 -0.33 2.75 7.61; C10 0.40 2.16 5.65; H11 -0.27 2.82 5.10; C12 1.29 1.32 4.93; H13 1.29 1.33 3.84; C14 -1.28 -1.28 4.89; H15 -1.27 -1.27 3.80; C16 -2.14 -0.41 5.60; H17 -2.80 0.26 5.05; C18 -2.13 -0.40 7.02; H19 -2.77 0.29 7.57; C20 -1.24 -1.26 7.73; H21 -1.21 -1.23 8.82; C22 -0.38 -2.13 7.01; H23 0.32 -2.78 7.55; C24 -0.40 -2.14 5.59; H25 0.28 -2.80 5.04; I(l) 1.73 -1.68 2.49; I(l) -1.67 1.70 2.48; I(l) 4.84 1.61 2.51"}, "doubts": ["Some of these results are doubtful; see the notes after them."], "notes_on_the_results": {"doubts": ["Mo(C6H6)2* has no bond to the surface, but a Bader charge of +0.53 e in rev-vdW-DF2. The energy of such a transfer of charge depends on the cell's area, and these functionals tend to overstate it."]}, "run_times": ["a search for a fragment's layers with the learned potential PET-MAD (132 atoms): 2,333 s on 16 vCPUs (AMD EPYC).", "anneals by molecular dynamics, and relaxations with a learned potential, and not DFT (120 atoms): 35 s on one shared H100.", "relaxations with a learned potential, and not DFT, 2 runs (120 to 145 atoms): 1 to 3 s each on one shared H100.", "rev-vdW-DF2 relaxation of a slab in our DFT code, 9 runs (120 to 145 atoms): 101 to 2,382 s each on 16 vCPUs (AMD EPYC, Intel Xeon).", "rev-vdW-DF2 single point on a slab in our DFT code, with a search for lower electronic states, 4 runs (120 to 145 atoms): 49 to 308 s each on 16 vCPUs (AMD EPYC, Intel Xeon).", "a search for a fragment's poses with the learned potential PET-MAD (137 atoms): 1,403 s on 16 vCPUs (AMD EPYC).", "a search for a fragment's poses among spectators with the learned potential PET-MAD (145 atoms): 626 s on 16 vCPUs (AMD EPYC).", "a search for spectators' places around a held fragment with the learned potential PET-MAD (145 atoms): 158 s on 16 vCPUs (AMD EPYC).", "r²SCAN+rVV10 single point on a slab in our DFT code, with a search for lower electronic states, 2 runs (120 to 145 atoms): 380 to 554 s each on 16 vCPUs (AMD EPYC, Intel Xeon).", "optB88-vdW single point on a slab in our DFT code, with a search for lower electronic states, 2 runs (120 to 145 atoms): 50 to 251 s each on 16 vCPUs (AMD EPYC).", "RPBE single point on a slab in our DFT code, with a search for lower electronic states, 2 runs (120 to 145 atoms): 70 to 177 s each on 16 vCPUs (AMD EPYC, Intel Xeon).", "rev-vdW-DF2 force constants of an adsorbate by finite differences in our DFT code, 5 runs (145 atoms): 1,510 to 2,982 s each on 16 vCPUs (AMD EPYC, Intel Xeon)."]}